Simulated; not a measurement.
{"formula": "ZrSi", "space_group": "Cmcm", "property": "core-level shift in X-ray photoemission", "of": {"line": "Zr 3d", "reference": "zirconium, in space group 194"}, "method": {"name": "r²SCAN without spin–orbit coupling, with a core electron lifted to the Fermi level on one atom in a supercell of 48 atoms, and the valence electrons relaxed (ΔSCF). Our own script subtracts the reference crystal's result", "program": "VASP 6.6.1", "known_error": "In our tests on 43 lines of metals it missed the measured shifts by 0.3 eV on average, and Pd's and Pt's in intermetallics were about 0.6 too high."}, "notes": ["A positive shift is a higher binding energy than the reference's. The initial-state part is from the level's depth in the ground state, and the screening part is positive where the hole is screened less well than in the reference. Satellites, vibrations and surfaces are left out.", "The level's depth is from the crystal's own cell, and the screening part from two runs of the supercell with the same settings, with the hole and without. There the hole's atom is a species of its own, and the others may have softer PAW files.", "The reference was calculated at its measured structure."], "structure": {"cell": {"a": 3.768, "b": 9.945, "c": 3.761}, "sites": [["Zr", "4c", 0, 0.1451, 0.25], ["Si", "4c", 0, 0.4221, 0.25]], "relaxed_in": "r²SCAN", "starting_structure": "a measured one from the Crystallography Open Database"}, "values": {"binding_energy_from_the_fermi_level_eV": 179.0, "binding_energy_shift_eV": 0.2, "initial_state_part_eV": 0.03, "screening_part_eV": 0.17, "counted_from": "the Fermi level", "reference_counted_from": "the Fermi level"}, "ground_state": {"method": "r²SCAN", "program": "our DFT code", "energy_above_hull_meV_per_atom": 0, "magnetic_order": "none"}, "run_times": {"this_property": ["VASP, r²SCAN ground state with its core levels, 2 runs: 45 s (2 atoms, 5,733 k-points) and 75 s (4 atoms, 3,240 k-points) on 16 vCPUs.", "VASP, r²SCAN ΔSCF core-level binding energy from a ground state and a core-hole run, 2 runs: 9.2 min (36 atoms, 48 k-points) and 9.3 min (48 atoms, 32 k-points) on 16 vCPUs (AMD EPYC).", "Together these used 5.5 vCPU-hours.", "Its runs, timed or not, include those on its reference."]}}